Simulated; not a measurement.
{"formula": "Cs2SeBr4Cl2", "space_group": "I4/mmm", "property": "spin–orbit splittings at the band edges", "method": {"name": "r²SCAN with spin–orbit coupling", "program": "dft", "known_error": "In our tests on 11 semiconductors with no atom heavier than tellurium, r²SCAN's split-off energies were typically 5% under the measured ones (in Carrier and Wei, arXiv:cond-mat/0403409), while its gaps are usually too narrow, and its spin splittings have had only one test against measurement (Sakano et al., arXiv:1205.3005)."}, "notes": ["The bands, and so the gap, were made self-consistent with spin–orbit coupling, with no atom moved.", "The crystal has an inversion, which with time reversal keeps every level twofold, so no band's spins are split.", "Coordinates of k are in the reciprocal axes of the conventional cell.", "The remaining notes are on the crystal's structure and ground state.", "The gap of a halide in r²SCAN+rVV10 is typically 25 to 35% too narrow, by our tests."], "structure": {"cell": {"a": 7.415, "c": 10.645}, "sites": [["Cs", "4d", 0, 0.5, 0.25], ["Se", "2a", 0, 0, 0], ["Br", "8h", 0.2467, 0.2467, 0], ["Cl", "4e", 0, 0, 0.2281]], "relaxed_in": "r²SCAN+rVV10", "starting_structure": "a calculated one from the Alexandria database"}, "values": {"r²SCAN_gap_without_the_coupling_eV": 2.01, "r²SCAN_gap_with_the_coupling_eV": 1.96, "valence_top_at": "Γ", "conduction_bottom_at": "zone-boundary point k = (0.5, 0, 0.5)", "valence_spin_splitting_meV": 0, "valence_spin_splitting_coefficient_α_eV_Å": 0, "conduction_spin_splitting_meV": 0, "conduction_spin_splitting_coefficient_α_eV_Å": 0}, "ground_state": {"method": "r²SCAN+rVV10", "program": "dft", "energy_above_hull_meV_per_atom": 4, "magnetic_order": "none"}, "notes_on_the_results": {"notes": ["Without the coupling, neither edge is a threefold level that lies clear of the other bands, so no split-off energy is given."]}, "run_times": {"this_property": ["r²SCAN single point, 2 runs (9 atoms): 5 s (3×3×3 k-mesh) and 8 s (5×5×5 k-mesh) on 4 vCPUs (AMD EPYC).", "r²SCAN single point with band energies, 2 runs (9 atoms, 3×3×3 k-mesh): 9 s (bands at 27 k-points) and 10 s (bands at 43 k-points) on 4 vCPUs.", "r²SCAN+SOC single point with band energies (9 atoms, 3×3×3 k-mesh, with a search for the band edges over many further k-points): 9 s on 16 vCPUs (AMD EPYC).", "Together these used 4.5 vCPU-minutes."]}}